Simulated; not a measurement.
{"fragment": "Al(C2H5)(acac)", "formula": "AlC7H12O2", "abbreviations": {"acac": "acetylacetonate, C5H7O2"}, "face": "IrAl(110)", "about": "Part of a network of reactions for the thermal atomic layer deposition of IrAl on itself. The slab was cut from the crystal at rev-vdW-DF2's lattice (a = 3.006 Å), and is 6.5 Å thick, with its lowest 50% of atoms held and Al and Ir outermost. In rev-vdW-DF2 it had the lowest surface energy, by only 1 to 3%, of 8 endings of 5 low-index faces that aren't polar, each in its smallest cell, at chemical potentials midway between those of the film's equilibria with its two neighbouring solids. In rev-vdW-DF2's tests of this slab with Cl, CO and an adatom, a finer k-mesh than the energies' moved an energy of adsorption by up to 0.04 eV (2.2%), a wider cell (where the site was the same) by 0.02 eV (1.0%), and more held layers by 0.08 eV (4.1%), where the percentages are of those energies' mean size.", "method": "Plane-wave PAW DFT. rev-vdW-DF2 made the structures and vibrations, from starts that learned potentials proposed, and r²SCAN+rVV10, optB88-vdW and RPBE are single points on those structures. optB88-vdW is close kin to rev-vdW-DF2, so their agreement shows little, and RPBE has no dispersion, so it binds large fragments too weakly. A star marks what is adsorbed. Each fragment is alone in its cell on a clean face, where a film that grows is crowded and rough. Energies are electronic, with no zero-point energy unless they say so. The slab is Al56Ir56, with its lowest 56 atoms held, in a cell of 1.79 nm² by 25 Å, with a dipole correction. Its k-mesh is 2×2 shifted for structures and 2×2 shifted for energies, which are extrapolated from a Gaussian smearing of 0.2 eV. Each energy had a search for lower electronic states. rev-vdW-DF2's also tested for a magnet, and the other methods have spin only where it found one. Free molecules and solids were relaxed in rev-vdW-DF2 too, in cells and meshes of their own, and each method has one cutoff for them and the slab. Atoms count as bonded within 1.22 times the sum of their covalent radii plus 0.1 Å, and hollows of different stacking aren't told apart. Wavenumbers are with the slab held still, so by the reduced mass the stretch of a bond to one of its atoms is too low, by up to about half where that atom is much the lighter.", "search": "The learned potential PET-MAD relaxed 112 starts, which were made by docking it at random sites. It then tried 96 changes to the lowest. Another learned potential relaxed 144 more starts. DFT relaxed 4 of the proposed structures.", "known_errors": ["Against 9 binding energies of H, O and small molecules on Ru, Rh and Ir, derived from measurements, the mean absolute error was 0.33 eV (29% of the mean size) in rev-vdW-DF2, 0.49 (43%) in r²SCAN+rVV10, 0.33 (29%) in optB88-vdW and 0.29 (25%) in RPBE. In rev-vdW-DF2, all of them were too strong. RPBE's error is mostly that of NH₃ and two alkanes, which it binds too weakly or not at all. In rev-vdW-DF2, 7 differences between them of over 0.2 eV (0.61 on average) were 25% off, and 100% had the right sign. So rev-vdW-DF2 missed our pass mark (0.2 eV and 25%, with differences under 50% off and 85% right in sign). Trends between faces are barely tested. No measured case had a halogen, a precursor or a large ligand, or was on Mo or a compound.", "In all 26 whole reactions that were checked against tabulated enthalpies (of metal halides, carbonyls and RuO₄), all four methods put the way from the gaseous precursor to the film too far uphill, by a mean 1.6 to 1.9 eV a molecule (47% to 57% of the mean size). Their spread doesn't show this error, and how it's shared among the steps is unknown.", "A random 75 early fragments were searched again, about three times as hard and from another seed. In rev-vdW-DF2 that found a state over 0.1 eV lower (3% of a mean formation energy) in 6 of them, by at most 0.8 eV. The larger ones among them had had about 50 to 65 starts on PET-MAD, where later ones have 112."], "first_starts_that_became_something_else_on_PET-MAD": {"AlH(CH3C(O)CC(CH3)O)(C2H5)*": 2, "Al(CH3C(O)CC(CH3)O)(C2H5)* + H*": 1, "Al(CH3C(CH)O)(CH3CO)(C2H5)*": 1, "Al(cyclo[C(CH3)(O)C(CH3)(O)CH])(C2H5)*": 1}, "formation_energy_eV": {"reaction": "Al(solid) + 7 CH4(g) + 2 H2O(g) → Al(C2H5)(acac)* + 10 H2(g)", "rev-vdW-DF2": 2.44, "r²SCAN+rVV10": 2.87, "optB88-vdW": 2.14, "RPBE": 5.69, "range": "3.55 eV, 108% of their mean size (0.73 eV without RPBE)", "signs": "agree"}, "in_rev-vdW-DF2": {"bonded": "Al to 2 Al and 1 Ir; C to 1 Ir (×3); O to 1 Al (×2)", "bonds_to_the_slab_Å": {"Al1–Ir(s)": [2.51], "Al1–Al(s)": [2.75, 2.92], "C13–Ir(s)": [2.22], "O14–Al(s)": [1.95], "C15–Ir(s)": [2.22], "C17–Ir(s)": [2.21], "O22–Al(s)": [1.86]}, "own_bonds_Å": {"Al1–C2": 1.96, "C2–C5": 1.54, "C9–C13": 1.51, "Al1–O14": 1.87, "C13–O14": 1.42, "C13–C15": 1.44, "C15–C17": 1.49, "C17–C18": 1.52, "Al1–O22": 1.88, "C17–O22": 1.46}, "bader_charge_e": -0.46, "bader_charges_e": {"Al1": 2.28, "C2": -0.65, "C5": 0.03, "C9": 0.04, "C13": 0.38, "O14": -1.41, "C15": -0.09, "C17": 0.32, "C18": 0.04, "O22": -1.41}, "work_function_eV": {"clean": 5.18, "with_it": 4.7}, "d_band_centre_of_the_bonded_atoms_when_clean_eV": -1.7, "largest_move_of_a_slab_atom_Å": 0.29, "poses_and_their_eV_above_it_on_the_structures_mesh": [["Al to 2 Al and 1 Ir; C to 1 Ir (×3); O to 1 Al (×2)", 0.0], ["Al to 2 Al and 1 Ir; C to 1 Al and 1 Ir; O to 1 Al (×2); C to 1 Ir (×2)", 0.03]], "structure_Å": "Al1 0.00 0.00 2.08; C2 0.64 -0.66 3.82; H3 0.03 -1.53 4.12; H4 0.44 0.13 4.56; C5 2.13 -1.02 3.82; H6 2.76 -0.17 3.50; H7 2.35 -1.85 3.14; H8 2.49 -1.32 4.82; C9 -3.59 1.81 2.84; H10 -3.34 1.51 3.87; H11 -4.33 1.10 2.45; H12 -4.04 2.82 2.87; C13 -2.32 1.78 2.02; O14 -1.81 0.46 1.98; C15 -1.50 2.96 1.98; H16 -1.96 3.83 2.46; C17 -0.02 3.09 1.84; C18 0.65 3.77 3.02; H19 0.24 4.79 3.16; H20 1.73 3.86 2.86; H21 0.47 3.19 3.94; O22 0.54 1.76 1.68; Al(s) 0.39 1.56 -0.16; Al(s) -2.20 -0.13 0.16; Ir(s) 0.28 -1.03 -0.20; Ir(s) -2.36 2.62 -0.04; Ir(s) 0.16 4.18 -0.08"}, "run_times": ["a search for a fragment's poses with the learned potential PET-MAD (134 atoms): 837 s on 16 vCPUs (AMD EPYC).", "relaxations with a learned potential, and not DFT (134 atoms): 33 s on one shared H100.", "rev-vdW-DF2 relaxation of a slab, 5 runs (112 to 134 atoms): 81 to 298 s each on 16 vCPUs (AMD EPYC).", "rev-vdW-DF2 single point on a slab, with a search for lower electronic states, 3 runs (112 to 134 atoms): 57 to 543 s each on 16 vCPUs (AMD EPYC, Intel Xeon).", "r²SCAN+rVV10 single point on a slab, with a search for lower electronic states, 2 runs (112 to 134 atoms): 173 to 245 s each on 16 vCPUs (AMD EPYC).", "optB88-vdW single point on a slab, with a search for lower electronic states, 2 runs (112 to 134 atoms): 75 to 194 s each on 16 vCPUs (AMD EPYC, Intel Xeon).", "RPBE single point on a slab, with a search for lower electronic states, 2 runs (112 to 134 atoms): 41 to 50 s each on 16 vCPUs (AMD EPYC).", "rev-vdW-DF2 force constants of an adsorbate by finite differences in the DFT code, 4 runs (134 atoms): 734 to 3,960 s each on 16 vCPUs (AMD EPYC, Intel Xeon)."]}